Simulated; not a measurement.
{"formula": "Sr8Ag2Ge", "space_group": "Cm", "property": "relaxed structure and formation energy", "method": {"name": "r²SCAN", "program": "dft", "known_error": "On alloys and other crystals with few anions or none in our tests, it missed measured formation enthalpies by 0.05 eV per atom and volumes by 1.5% on average. Its competing phases and elements may have used any of our builds. Put on one zero, their energies agreed within 0.13 meV per atom in nine of ten, but about one magnetic run in fifty ended in another state."}, "notes": ["In our tests the cohesive energies of 22 transition metals missed by 0.4 eV per atom on average, and a compound carries its elements' errors in proportion.", "The states at the Fermi level are averaged over about 0.1 eV.", "A label such as Sr1 counts that element's sites, in the structure's order."], "values": {"formation_energy_eV_per_atom": null, "cohesive_energy_eV_per_atom": 2.37, "band_gap_eV": 0.0, "states_at_fermi_level_per_eV_per_atom": 0.51, "unenhanced_sommerfeld_coefficient_mJ_per_K2_per_mol_of_atoms": 1.2, "density_g_per_cm3": 3.54, "volume_Å3_per_atom": 42.16, "magnetic_order": "antiferromagnetic", "kind_of_order_is_decided_in_this_method": true, "net_moment_μB_per_formula_unit": 0.0, "dimensions_of_bonding": 3, "is_polar": true, "nearest_neighbours_Å": {"Sr–Ag": 3.18, "Sr–Ge": 3.23}, "neighbours": {"Sr1 and Sr5": "1 Ge at 3.23 to 3.42 Å, 2 Ag at 3.31 to 3.53 Å and 9 Sr at 3.77 to 4.56 Å", "Sr2": "2 Ag at 3.32 Å, 1 Ge at 3.54 Å and 4 Sr (2 at 4.05 and 2 at 4.17 Å)", "Sr3": "1 Ge at 3.25 Å, 1 Ag at 3.82 Å and 8 Sr at 4.02 to 4.30 Å", "Sr4": "2 Ag at 3.18 and 3.21 Å, 1 Ge at 3.27 Å and 8 Sr at 3.66 to 4.37 Å", "Ag": "7 Sr at 3.18 to 3.82 Å", "Ge": "8 Sr at 3.23 to 3.54 Å [square antiprism]"}, "energy_above_hull_meV_per_atom": null}, "structure": {"cell": {"a": 9.566, "b": 14.167, "c": 7.339, "beta": 111.17}, "sites": [["Sr", "2a", 0, 0, 0], ["Sr", "2a", 0.3033, 0, 0.6255], ["Sr", "4b", 0.1384, 0.3066, 0.7819], ["Sr", "4b", 0.3585, 0.3707, 0.3917], ["Sr", "4b", 0.4365, 0.1342, 0.1677], ["Ag", "4b", 0.1656, 0.183, 0.3337], ["Ge", "2a", 0.6501, 0, 0.0243]], "relaxed_in": "r²SCAN", "before_relaxation": {"source": "a calculated one from the Alexandria database", "space_group": "Cm", "cell": {"a": 9.661, "b": 14.477, "c": 7.085, "beta": 110.85}, "sites": [["Sr", "2a", 0, 0, 0], ["Sr", "2a", 0.3002, 0, 0.6288], ["Sr", "4b", 0.143, 0.3, 0.8027], ["Sr", "4b", 0.3594, 0.3713, 0.4003], ["Sr", "4b", 0.4393, 0.1311, 0.1866], ["Ag", "4b", 0.1599, 0.1855, 0.3262], ["Ge", "2a", 0.6495, 0, 0.0241]]}}, "notes_on_the_results": {"notes": ["A learned potential took the first steps in at least one of the crystal's relaxations, and DFT finished the one that gave this structure. No distortion of lower symmetry was looked for, except any that an order of spins or orbitals brings, so the crystal may be unstable against one.", "The energy above the hull has no value, since the competing phases weren't searched for spins that no one atom holds, which could lower them too. Nor were the elements, so the formation energy, which such spins could change by much of its size, has no value either.", "The spin density's absolute value adds up to 3.03 μB per formula unit, and the moments within atomic spheres, without their signs, to 0.17. Before it's relaxed, this state lies 8.6 meV per atom below the one without spin. DFT often gives a metal weak moments that the real one lacks, so this one's may not be real.", "The lowest ferrimagnetic state lies 1.9 meV per atom above this one, with the full k-points and before either is relaxed."]}, "run_times": {"relaxation_and_ground_state": ["The learned potential PET-MAD, first guess at the structure, which DFT may not use (11 atoms): 12 s on 4 vCPUs (Intel Xeon).", "r²SCAN single point, 3 runs (11 atoms): from 34 s (80 k-points, light settings) to 2.1 min (24 k-points, spin-polarised) on 4 vCPUs (Intel Xeon), summing to 4.5 min.", "r²SCAN single point (11 atoms, 80 k-points, spin-polarised, light settings): 39 s on 16 vCPUs (AMD EPYC).", "r²SCAN relaxation, 3 runs (11 atoms): from 16 s (36 k-points, 6 steps) to 25 s (96 k-points, 6 steps) on 16 vCPUs (AMD EPYC), summing to 62 s.", "r²SCAN single point, 17 runs: from 13 s (11 atoms, 40 k-points, light settings) to 16 min (11 atoms, 192 k-points, spin-polarised) on 4 vCPUs (Intel Xeon), summing to 66 min.", "r²SCAN single point, 2 runs (22 atoms, 96 k-points, spin-polarised): 3.9 to 5.4 min each on 16 vCPUs (Intel Xeon).", "r²SCAN relaxation (22 atoms, 96 k-points, spin-polarised, 5 steps): 19 min on 16 vCPUs (Intel Xeon).", "r²SCAN single point with band energies (22 atoms, 96 k-points, bands at 112 k-points, spin-polarised): 6.7 min on 16 vCPUs (Intel Xeon).", "Together these used 15 vCPU-hours."]}}